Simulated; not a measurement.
{"formula": "Na2VO(P2O7)", "space_group": "P2_1/c", "property": "magnetic ground state among collinear orders", "method": {"name": "r²SCAN+U (U = 1 eV on V)", "program": "dft", "known_error": "On oxides and halides with a U in our tests, it told rightly whether a magnet has a net moment or is an antiferromagnet in 158 of 184, missed measured ordered moments by 0.3 μB on average, and gave an order to 10 of 11 that really have none. Its competing phases and elements may have used any of our builds. Put on one zero, their energies agreed within 0.13 meV per atom in nine of ten, but about one magnetic run in fifty ended in another state."}, "notes": ["The moments are spins alone, and a site's is that within a sphere whose radius is about 0.4 of its atom's shortest bond.", "A label such as O7 counts that element's sites, in the structure's order.", "A U can give moments to a compound with one d electron that really has none, as it does the metal SrVO₃, and VO₂, whose ions really pair."], "caution": "Some of these results are doubtful; see the notes after them.", "structure": {"cell": {"a": 7.694, "b": 13.344, "c": 6.284, "beta": 99.56}, "sites": [["Na", "4e", 0.03, 0.1306, 0.4401], ["Na", "4e", 0.4342, 0.2123, 0.34], ["V", "4e", 0.2719, 0.5753, 0.7336], ["P", "4e", 0.1404, 0.1344, 0.9609], ["P", "4e", 0.328, 0.5187, 0.252], ["O", "4e", 0.0332, 0.6393, 0.6977], ["O", "4e", 0.1351, 0.0626, 0.1463], ["O", "4e", 0.2132, 0.2359, 0.0298], ["O", "4e", 0.2159, 0.5339, 0.0294], ["O", "4e", 0.27, 0.5907, 0.4145], ["O", "4e", 0.2854, 0.0924, 0.8205], ["O", "4e", 0.3912, 0.6717, 0.8184], ["O", "4e", 0.4766, 0.0246, 0.2555]], "relaxed_in": "r²SCAN+U (U = 1 eV on V)", "starting_structure": "a calculated one from the Materials Project"}, "values": {"magnetic_order": "ferrimagnetic", "kind_of_order_is_decided_in_this_method": false, "net_moment_μB_per_formula_unit": 0.5, "magnetisation_T": 0.037, "site_moments_μB": {"V": [0.74, -0.74], "O7": [0.12, -0.12]}, "list_of_orders": [{"order": "spins opposed in none of the V–V pairs at 4.86 Å, none at 5.11 Å, all at 5.33 Å and half at 5.62 Å", "energy_meV_per_magnetic_atom": -0.8}, {"order": "spins opposed in none of the V–V pairs at 4.86 Å, all at 5.11 Å, all at 5.33 Å and half at 5.62 Å", "energy_meV_per_magnetic_atom": -0.7}, {"order": "spins opposed in all of the V–V pairs at 4.86 Å, none at 5.11 Å, all at 5.33 Å and all at 5.62 Å", "energy_meV_per_magnetic_atom": -0.7}, {"order": "spins opposed in all of the V–V pairs at 4.86 Å, none at 5.11 Å, all at 5.33 Å and none at 5.62 Å", "energy_meV_per_magnetic_atom": -0.6}, {"order": "the ground state's order (spins opposed in half of the V–V pairs at 4.86 Å, half at 5.11 Å, half at 5.33 Å and half at 5.62 Å)", "energy_meV_per_magnetic_atom": -0.3}, {"order": "parallel spins", "energy_meV_per_magnetic_atom": 0}]}, "ground_state": {"method": "r²SCAN+U", "program": "dft", "energy_above_hull_meV_per_atom": 9}, "notes_on_the_results": {"notes": ["By their coarse meshes of k-points, the list's energies can be several meV off.", "The lowest orders that were compared lie within 1 meV per magnetic atom of each other, so in this method the crystal would order only below about 10 K, if at all, unless other pairs of spins couple more strongly.", "Learned potentials relaxed some other structures of this formula and put them higher, and DFT didn't calculate them, so one may still be lower.", "The magnetic order is undecided, since the lowest states are too close to rank with confidence. One of them has opposed spins and no net moment, and the values are for another. Spins are opposed in half of the V–V pairs at 4.86 Å and in half at 5.11 Å.", "No state is clearly lower than this one, of those found from 14 collinear starts. The list's distances and energies, per V, are from rougher runs with fewer k-points, on the structure relaxed from parallel spins. With the full k-points, and relaxed only where that promised a gain, this state lies 0.3 meV per V below parallel spins. Relaxing this order promised next to no gain, so its structure is the one to which the parallel start relaxed. The gap depends on the order: in r²SCAN+U and on the same k-points, another state, with opposed spins and no net moment, has a gap that is 0.17 eV wider. The list leaves out further states, from −0.6 up.", "The electrons with a U may settle in several states, and this is the lowest that a search found in this cell."]}}